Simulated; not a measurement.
{"formula": "Sr2Cu3AuSn4", "space_group": "P-4m2", "property": "electric field gradients and quadrupole couplings", "method": {"name": "r²SCAN", "program": "dft", "known_error": "These runs use's own PAW data, which differ from the ground state's."}, "notes": ["The gradients are for atoms at rest. Vzz is the tensor's principal value of largest size. A coupling is the size of eQVzz/h, for the isotope's tabulated quadrupole moment Q (Stone, IAEA, INDC(NDS)-0833, 2021). A site's number counts its element's sites in the structure's order.", "Spin–orbit coupling is left out, which can move the gradients at and beside Au and Sn. In our tests it moved some heavy elements' by next to nothing, and Bi's in Bi₂Se₃ by over half.", "The remaining notes are on the crystal's structure and ground state.", "r²SCAN puts grey tin, the reference for Sn, about 0.1 eV per atom too far below white tin, the metal (against the real difference in Mehl et al., arXiv:2010.07168). So a metal's formation energy can be about 0.1 eV too high for each Sn atom, as our fit to measured intermetallics also finds, with a wide scatter. That changes its energy above the hull only where elemental Sn is a competing phase."], "caution": "Some of these results are doubtful; see the notes after them.", "values": {"sites": {"Sr": {"Vzz_1e21_V_per_m2": 1.48, "asymmetry": 0.01, "isotope": "87Sr", "quadrupole_coupling_size_MHz": 10.9, "highest_NQR_line_MHz": 1.82}, "Cu1": {"Vzz_1e21_V_per_m2": -0.72, "asymmetry": 0.0, "isotope": "63Cu", "quadrupole_coupling_size_MHz": 3.84, "highest_NQR_line_MHz": 1.92}, "Cu2": {"Vzz_1e21_V_per_m2": -0.65, "asymmetry": 0.22, "isotope": "63Cu", "quadrupole_coupling_size_MHz": 3.44, "highest_NQR_line_MHz": 1.73}, "Au": {"Vzz_1e21_V_per_m2": -2.88, "asymmetry": 0.0, "Vzz_axis": "along c", "isotope": "197Au", "quadrupole_coupling_size_MHz": 38.0, "highest_NQR_line_MHz": 19.0}, "Sn1": {"Vzz_1e21_V_per_m2": -15.3, "asymmetry": 0.0}, "Sn2": {"Vzz_1e21_V_per_m2": -15.7, "asymmetry": 0.0}, "Sn3": {"Vzz_1e21_V_per_m2": -1.86, "asymmetry": 0.87}}}, "structure": {"cell": {"a": 4.579, "c": 10.873}, "sites": [["Sr", "2g", 0, 0.5, 0.2436], ["Cu", "1a", 0, 0, 0], ["Cu", "2g", 0, 0.5, 0.629], ["Au", "1b", 0.5, 0.5, 0], ["Sn", "1c", 0.5, 0.5, 0.5], ["Sn", "1d", 0, 0, 0.5], ["Sn", "2g", 0, 0.5, 0.8667]], "relaxed_in": "r²SCAN", "starting_structure": "a calculated one from the Alexandria database"}, "ground_state": {"method": "r²SCAN", "program": "dft", "energy_above_hull_meV_per_atom": 30, "magnetic_order": "none"}, "notes_on_the_results": {"notes": ["By Löwdin's projections in the DFT code, Au's d orbitals hold 9.63 electrons, and dxy + dx²−y² − (dxz + dyz)/2 − dz² is +0.01, with z along the axis of Vzz. These counts move charge from anions to cations, so they compare only between sites with like neighbours, and to about 0.03 electron. A positive imbalance makes Vzz more positive, but uneven p orbitals, which aren't counted, often outweigh it.", "The gradient at Au is less sure than the known error says. Those of linear gold(I) were 11 to 38% too small, and those of square-planar gold(III) up to 1.9 mm/s off, most of all where the measured one is near zero.", "At Sr, Cu1, Cu2, Sn1, Sn2 and Sn3, a coarser mesh of k-points may change the gradient by up to a quarter, or by 0.04 × 10²¹ V/m² where it is small.", "Where the asymmetry is near 1, Vzz's sign and axis say little."]}, "run_times": {"this_property": ["r²SCAN single point with electric field gradients (10 atoms, 1,690 k-points): 1.9 min on 4 vCPUs (Intel Xeon).", "r²SCAN single point with electric field gradients on a coarser k-mesh as a check (10 atoms, 784 k-points): 1.7 min on 4 vCPUs (Intel Xeon).", "r²SCAN single point (10 atoms, 384 k-points): 54 s on 4 vCPUs (AMD EPYC).", "Together these used 18 vCPU-minutes."]}}